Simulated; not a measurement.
{"formula": "YWN2", "space_group": "Pnma", "property": "electric field gradients and quadrupole couplings", "method": {"name": "r²SCAN", "program": "dft", "known_error": "In our tests on 74 crystals, 83 quadrupole couplings of various elements lay typically 10% from the measured ones, and within 25% four times in five, though small ones can be far off."}, "notes": ["The gradients are for atoms at rest. Vzz is the tensor's principal value of largest size. A coupling is the size of eQVzz/h, for the isotope's tabulated quadrupole moment Q (Stone, IAEA, INDC(NDS)-0833, 2021). A site's number counts its element's sites in the structure's order.", "Spin–orbit coupling is left out, which can move the gradients at and beside W. In our tests it moved some heavy elements' by next to nothing, and Bi's in Bi₂Se₃ by over half.", "We haven't compared a gradient at W with measurement, so the known error doesn't cover it."], "caution": "Some of these results are doubtful; see the notes after them.", "structure": {"cell": {"a": 5.715, "b": 3.191, "c": 10.5}, "sites": [["Y", "4c", 0.0785, 0.25, 0.1458], ["W", "4c", 0.4358, 0.25, 0.9065], ["N", "4c", 0.1651, 0.25, 0.7503], ["N", "4c", 0.2617, 0.25, 0.4927]], "relaxed_in": "r²SCAN", "starting_structure": "a calculated one, made by putting other elements into a structure from the Materials Project or the Crystallography Open Database and relaxing it with the learned potential PET-OMat"}, "values": {"sites": {"Y": {"Vzz_1e21_V_per_m2": 2.48, "asymmetry": 0.79}, "W": {"Vzz_1e21_V_per_m2": -15.9, "asymmetry": 0.57}, "N1": {"Vzz_1e21_V_per_m2": 3.3, "asymmetry": 0.98, "isotope": "14N", "quadrupole_coupling_size_MHz": 1.63, "highest_NQR_line_MHz": 1.62}, "N2": {"Vzz_1e21_V_per_m2": 1.38, "asymmetry": 0.77, "Vzz_axis": "along b", "isotope": "14N", "quadrupole_coupling_size_MHz": 0.68, "highest_NQR_line_MHz": 0.64}}}, "ground_state": {"method": "r²SCAN", "program": "dft", "energy_above_hull_meV_per_atom": 0, "magnetic_order": "none"}, "notes_on_the_results": {"notes": ["By Löwdin's projections, N1's p orbital along the axis of Vzz holds 1.35 electrons, and the two across it 1.45 each on average; N2's p orbital along the axis of Vzz holds 1.37 electrons, and the two across it 1.40 each on average. These counts move charge from anions to cations, so they compare only between sites with like neighbours, and to about 0.03 electron. In our tests an imbalance of under 0.2 electron followed the gradient poorly.", "At Y and W, a coarser mesh of k-points may change the gradient by up to a quarter, or by 0.04 × 10²¹ V/m² where it is small.", "Where the asymmetry is near 1, Vzz's sign and axis say little."]}, "run_times": {"this_property": ["r²SCAN single point with electric field gradients, 2 runs (16 atoms): 6 s (504 k-points) and 9 s (990 k-points) on 16 vCPUs (AMD EPYC).", "r²SCAN single point (16 atoms, 504 k-points): 9 s on 16 vCPUs (AMD EPYC).", "Together these used 6.4 vCPU-minutes."]}}